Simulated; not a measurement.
{"step": "NiCl* → Ni* + Cl*", "covered_by": "AlCl*, 7 in the cell, or 7.5 a nm²", "face": "NiAl(110)", "about": "Part of a network of reactions for the thermal atomic layer deposition of NiAl on itself. The slab was cut from the crystal at rev-vdW-DF2's lattice (a = 2.881 Å), and is 6.2 Å thick, with its lowest 50% of atoms held and Al and Ni outermost. In rev-vdW-DF2 it had the lowest surface energy of 8 endings of 5 low-index faces that aren't polar, each in its smallest cell, at chemical potentials midway between those of the film's equilibria with its two neighbouring solids. In rev-vdW-DF2's tests of this slab with Cl, CO and an adatom, a finer k-mesh than the energies' moved an energy of adsorption by up to 0.02 eV (1.2%), a wider cell (where the site was the same) by 0.01 eV (1.1%), and more held layers by 0.04 eV (2.9%), where the percentages are of those energies' mean size.", "method": "Plane-wave PAW DFT in our DFT code. rev-vdW-DF2 made the structures and vibrations, from starts that learned potentials proposed, and r²SCAN+rVV10, optB88-vdW and RPBE are single points on those structures. optB88-vdW is close kin to rev-vdW-DF2, so their agreement shows little. RPBE has no dispersion, so it binds large fragments too weakly, to the slab and to each other. A star marks what is adsorbed. Energies are electronic, with no zero-point energy unless they say so. PET-MAD ran with D3 dispersion. The slab is Al32Ni32, with its lowest 32 atoms held, in a cell of 0.94 nm² by 22.5 Å, with a dipole correction. Its k-mesh is 2×2 shifted for structures and 3×3 for energies, which are extrapolated from a Gaussian smearing of 0.2 eV. Each energy had a search for lower electronic states. rev-vdW-DF2's also tested for a magnet, and the other methods have spin only where it found one. In a bond or a structure the slab's atoms are marked (s) and the layer's (l), and z is from the slab's highest atom under the layer alone. Atoms count as bonded within 1.22 times the sum of their covalent radii plus 0.1 Å, and hollows of different stacking aren't told apart. Wavenumbers are with the slab held still, so by the reduced mass the stretch of a bond to one of its atoms is too low, by up to about half where that atom is much the lighter. The layer is held still too, so the stretch of a heavy atom's bond to one of its light atoms can be several times too low. The layer's copies are spectators, and whatever the equation names is added to them. Every structure has that same count, which stay whole on the slab but are arranged anew, and its energy is taken against the layer alone, as its own search arranged it, which needn't be the lowest way. What is added can squeeze the spectators into the rest of a small cell, which can cost more than on a wide face at this coverage. Only a metal atom that is added, bare or in a complex, may bond to spectators, and not if one of its ligands is their like. Any other bond to one counts as another species, and so as another step. Whether such a layer would form, or last at a process's temperature, isn't tested here. Each reactant and product is at its lowest found, in a cell of its own with the whole layer.", "the_layer_alone_in_rev-vdW-DF2": {"copies_by_their_bonds": {"Al to 2 Al and 2 Ni": 7}, "contacts_of_bonding_length_between_copies": {"Al–Cl": 6, "Al–Al": 6}}, "search": "The learned potential PET-MAD began 36 scans and 80 guesses with the bonds half made, tried tops in 112 further arrangements of the spectators, and refined the lowest. DFT tried 1 of its lowest paths, and a lower one may exist. Moves between sites, of the spectators too, are taken to be faster than the step.", "known_errors": ["Against 15 barriers of small molecules on Ru, Rh, Ir and NiAl, derived from measurements (three are those of functionals that match molecular beams, one of them RPBE), the mean absolute error was 0.41 eV (46% of the mean size) in rev-vdW-DF2, 0.50 (55%) in r²SCAN+rVV10, 0.35 (39%) in optB88-vdW and 0.16 (18%) in RPBE. On average rev-vdW-DF2 put the 7 from the gas 0.56 eV (77%) too low, the 5 splittings on the surface 0.29 eV (31%) too low and the 3 recombinations 0.28 eV (22%) too high. In rev-vdW-DF2, 29 differences between them of over 0.2 eV (0.87 on average) were 58% off, and 86% had the right sign. So rev-vdW-DF2 missed our pass mark (0.2 eV and 25%, with differences under 50% off and 85% right in sign). RPBE met it. Trends between faces are barely tested. No measured case had a halogen, a precursor or a large ligand, or was on Mo or a silicide.", "In all 26 whole reactions that were checked against tabulated enthalpies (of metal halides, carbonyls and RuO₄), all four methods put the way from the gaseous precursor to the film too far uphill, by a mean 1.6 to 1.9 eV a molecule (47% to 57% of the mean size). Their spread doesn't show this error, and how it's shared among the steps is unknown.", "That check is of clean faces. Among spectators only two values were checked, water's binding among O on Ru and CO's barrier to burning among O on Rh (with 0.44 of a layer, against the measured 0.5), and the mean absolute error was 0.18 eV (20% of the mean size) in rev-vdW-DF2, 0.33 (37%) in r²SCAN+rVV10, 0.18 (21%) in optB88-vdW and 0.27 (30%) in RPBE. These are too few for a pass.", "A lower arrangement may exist. A fragment that is no step's reactant has seldom had such a start.", "Of 161 random states and tops on covered faces, a search twice as long from another seed found one lower by over 0.1 eV for 29 (18%), by 1.12 eV at most, and only a higher one for 25. It found one for 1 of the 2 that had none.", "In 14 random cases with no spin in the narrower cells, VASP's r²SCAN+rVV10 gave the saddles' heights over their two ends within 0.008 eV of this program's on average (1.0% of their mean size), and 0.04 eV at worst."], "outcome": "On the lowest proposed path DFT found no saddle, and its start relaxed straight to the products. The top is no stationary point: DFT relaxed it with its reacting coordinates held where PET-MAD's path was highest, and with springs on any other bond within the adsorbate that was about to part.", "top_above_the_reactants_eV": {"covered": {"rev-vdW-DF2": 0.74, "r²SCAN+rVV10": 0.63, "optB88-vdW": 0.83, "RPBE": 0.77, "range": "0.20 eV, 27% of their mean size (0.20 eV without RPBE)"}, "clean": {"rev-vdW-DF2": 0.44, "r²SCAN+rVV10": 0.49, "optB88-vdW": 0.44, "RPBE": 0.5}}, "top_above_the_products_eV": {"covered": {"rev-vdW-DF2": 1.3, "r²SCAN+rVV10": 1.51, "optB88-vdW": 1.28, "RPBE": 1.11, "range": "0.40 eV, 31% of their mean size (0.23 eV without RPBE)"}, "clean": {"rev-vdW-DF2": 0.04, "r²SCAN+rVV10": 0.08, "optB88-vdW": 0.02, "RPBE": -0.01}}, "reaction_energy_eV": {"covered": {"rev-vdW-DF2": -0.56, "r²SCAN+rVV10": -0.88, "optB88-vdW": -0.45, "RPBE": -0.34, "range": "0.54 eV, 97% of their mean size (0.43 eV without RPBE)", "signs": "agree"}, "clean": {"rev-vdW-DF2": 0.4, "r²SCAN+rVV10": 0.41, "optB88-vdW": 0.42, "RPBE": 0.51}}, "rates": {"about": "By transition-state theory, at kT/h over the highest in free energy of the top and the two sides, with no tunnelling, diffusion or count of equivalent paths. Where two fragments meet, a constant is per site, and is to be multiplied by both coverages. The adsorbate's atoms vibrate harmonically on a rigid slab, with imaginary modes and those under 50 cm⁻¹ raised to that, which understates the entropy of what is loosely bound. They leave out the layer's own vibrations and the entropy of its arrangements.", "°C": [200, 300, 400], "forward": {"rev-vdW-DF2_zero_point_change_to_the_top_eV": 0.0, "rev-vdW-DF2_prefactor_over_the_top_at_300_°C_per_s": "1.4e+12", "log10_rate_constant_per_s": {"rev-vdW-DF2": [4.4, 5.7, 6.7], "r²SCAN+rVV10": [5.5, 6.6, 7.5], "optB88-vdW": [3.4, 4.9, 6.0], "RPBE": [4.0, 5.4, 6.4], "range": [2.1, 1.7, 1.5], "range_without_RPBE": [2.1, 1.7, 1.5]}}, "backward": {"rev-vdW-DF2_zero_point_change_to_the_top_eV": -0.01, "rev-vdW-DF2_prefactor_over_the_top_at_300_°C_per_s": "2.9e+12", "log10_rate_constant_per_s": {"rev-vdW-DF2": [-1.3, 1.1, 2.8], "r²SCAN+rVV10": [-3.6, -0.8, 1.2], "optB88-vdW": [-1.1, 1.3, 3.0], "RPBE": [0.7, 2.8, 4.2], "range": [4.3, 3.6, 3.0], "range_without_RPBE": [2.5, 2.1, 1.8]}}}, "in_rev-vdW-DF2": {"apart": {"NiCl*": "Ni to 2 Al and 2 Ni; Cl to 1 Ni; Ni to a spectator's Al (×2)", "Ni*": "Ni to 2 Al and 2 Ni; Ni to a spectator's Al (×4); Ni to a spectator's Cl", "Cl*": "Cl to 1 Al and 2 Ni"}, "along_the_path": {"top": {"eV_against_the_top_on_the_structures_mesh": 0.0, "parting_Ni1–Cl2_Å": 3.25, "bonded": "Ni to 2 Al and 1 Ni; Cl to 2 Al and 1 Ni; Ni to a spectator's Al (×3); Ni to a spectator's Cl"}, "after": {"eV_against_the_top_on_the_structures_mesh": -0.4, "parting_Ni1–Cl2_Å": 3.4, "bonded": "Ni to 2 Al and 1 Ni; Cl to 1 Al and 2 Ni; Ni to a spectator's Al (×3); Ni to a spectator's Cl"}}, "at_the_top": {"bonds_to_the_slab_Å": {"Ni1–Al(s)": [2.35, 2.46], "Ni1–Ni(s)": [2.56], "Cl2–Ni(s)": [2.3], "Cl2–Al(s)": [2.59, 2.81]}, "bader_charge_e": "not given, as its basins were doubtful", "work_function_eV": {"the_layer_alone": 4.72, "with_it": 5.09}, "wavenumbers_cm-1": "21i 115 158 175 225 241", "to_the_nearest_spectators_Å": ["Ni1–Al(l) 2.36", "Ni1–Al(l) 2.44", "Ni1–Al(l) 2.52", "Ni1–Cl(l) 2.19"], "structure_Å": "Ni1 0.00 0.00 1.66; Cl2 0.33 3.23 1.81; Al(s) 0.62 1.56 -0.14; Al(s) -1.05 -0.93 -0.23; Ni(s) 1.44 -0.72 -0.34; Al(s) 2.26 3.93 -0.12; Ni(s) -0.25 3.85 -0.33; Al(l) 0.94 -2.16 1.68; Al(l) 2.44 0.10 1.77; Al(l) -2.28 -0.89 2.24; Cl(l) -0.77 0.09 3.71"}}, "doubts": ["Some of these results are doubtful; see the notes after them."], "notes_on_the_results": {"doubts": ["In rev-vdW-DF2 4 of 5 starts of Cl* didn't stay as they were. The lowest of those bonded to a spectator, or changed or pushed off one, 1.34 eV below the given state, which may be short-lived."]}, "run_times": ["a search for a fragment's layers with the learned potential PET-MAD (88 atoms): 1,740 s on 16 vCPUs (AMD EPYC).", "anneals by molecular dynamics, and relaxations with a learned potential, and not DFT (78 atoms): 109 s on one shared H100.", "relaxations with a learned potential, and not DFT (78 atoms): 2 s on one shared H100.", "rev-vdW-DF2 relaxation of a slab in our DFT code, 5 runs (78 atoms): 44 to 71 s each on 16 vCPUs (AMD EPYC).", "rev-vdW-DF2 single point on a slab in our DFT code, with a search for lower electronic states, 4 runs (78 to 80 atoms): 31 to 676 s each on 16 vCPUs (AMD EPYC, Intel Xeon).", "a search for a fragment's poses with the learned potential PET-MAD (66 atoms): 94 s on 16 vCPUs (AMD EPYC).", "a search for a step's saddles with the learned potential PET-MAD, 2 runs (66 to 80 atoms): 391 to 1,782 s each on 16 vCPUs (AMD EPYC, Intel Xeon).", "a search for a fragment's poses among spectators with the learned potential PET-MAD (80 atoms): 456 s on 16 vCPUs (AMD EPYC).", "rev-vdW-DF2 search for a saddle and its ends in our DFT code, with the learned potential PET-MAD choosing the steps (80 atoms): 592 s on 16 vCPUs (Intel Xeon).", "r²SCAN+rVV10 single point on a slab in our DFT code, with a search for lower electronic states, 2 runs (78 to 80 atoms): 137 to 199 s each on 16 vCPUs (AMD EPYC, Intel Xeon).", "optB88-vdW single point on a slab in our DFT code, with a search for lower electronic states, 2 runs (78 to 80 atoms): 33 to 52 s each on 16 vCPUs (AMD EPYC, Intel Xeon).", "RPBE single point on a slab in our DFT code, with a search for lower electronic states, 2 runs (78 to 80 atoms): 56 to 66 s each on 16 vCPUs (Intel Xeon).", "rev-vdW-DF2 force constants of an adsorbate by finite differences in our DFT code (80 atoms): 128 s on 16 vCPUs (AMD EPYC)."]}